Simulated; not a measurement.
{"title": "an adsorbed TaBr₄ taking Br from the terrace, and leaving as TaBr₅, on Ta(110) with 4 Br on the cell's terrace", "sort": "a metal adatom's uptake of a ligand, and its desorption", "process": "chemical etching, by neutral molecules or atoms in a vacuum, with no ions, light or solvent", "equation": "*TaBr₄ + *Br → TaBr₅(g)", "notation": "A star marks an atom or group that is bound to the metal, and (g) one molecule in the gas. The adatom is written with every ligand that touches it, whether or not that also touches the terrace.", "surface": "Ta(110), with one Ta adatom as *TaBr₄, and 4 further Br on the terrace in each cell (3.3 per nm²). A learned potential relaxed 240 arrangements, and DFT 3 of the lowest that have just those ligands on the adatom, a further Br near it and a whole terrace. The lowest that kept those ligands and the terrace in DFT began the search for paths. But the energies count from a form that r²SCAN+rVV10 puts about 0.37 eV lower. It came from a later check, which compared the minima that DFT had already met with any new ones that a learned potential proposed and DFT relaxed, with the further Br at any distance. Another may be lower still.", "series": [{"series": "A metal's adatom takes a ligand from the terrace and desorbs (the element that it takes: Br; the atoms of that element that it already has: 4; its other ligands, which are O atoms: 0; the atoms of that element on the cell's terrace: 4)", "what_changes": "the metal and its face", "here": "Ta on Ta(110)"}, {"series": "A metal's adatom takes a ligand from the terrace and desorbs (the metal and its face: Ta on Ta(110); the atoms of that element that it already has: 4; its other ligands, which are O atoms: 0; the atoms of that element on the cell's terrace: 4)", "what_changes": "the element that it takes", "here": "Br"}, {"series": "A metal's adatom takes a ligand from the terrace and desorbs (the metal and its face: Ta on Ta(110); the element that it takes: Br; its other ligands, which are O atoms: 0; the atoms of that element on the cell's terrace: 4)", "what_changes": "the atoms of that element that it already has", "here": 4}, {"series": "A metal's adatom takes a ligand from the terrace and desorbs (the metal and its face: Ta on Ta(110); the element that it takes: Br; the atoms of that element that it already has: 4; its other ligands, which are O atoms: 0)", "what_changes": "the atoms of that element on the cell's terrace", "here": 4}], "method": {"slab": "The slab was cut from the bulk crystal, with 4 atomic layers. The lowest 2 are held at the bulk's places. For this record DFT relaxed all but the 32 held atoms of the slab's 73 (Ta₆₅Br₈), in a periodic cell of 11.41 by 11.41 Å at 109° (1.23 nm²) that is 22.5 Å high.", "dft": "Plane-wave PAW DFT, with a cutoff of 510 eV (around which the plane waves fade out), a 3×3 mesh of k-points shifted from Γ by 0.5 and 0.5 of a step, Gaussian smearing of 0.2 eV and a dipole correction. Each gas is one molecule in a box, at the same cutoff. Structures were converged on r²SCAN+rVV10's own forces, to 0.03 eV/Å unless a doubt says otherwise, by our optimiser, in which a learned potential only chooses the next point. Each energy is then a single point with a search for lower electronic states, magnetic ones included. The values in rev-vdW-DF2 and RPBE are such single points on r²SCAN+rVV10's structures, and not those methods' own minima or saddles. RPBE has no dispersion term, so can put a state that dispersion binds, as it does a large adsorbed molecule, far too high.", "search": "Paths were searched with the potential PET-MAD (PET-MAD-S 1.6, learned from r²SCAN without spin), with D3(BJ) added. From 2 choices of reacting atoms it relaxed 282 poses with the bonds half made, tried to climb from 2 of them to saddles, and drove the bonds from 30 other starts, and found 14 paths, repeats included. The choices were of these sorts: with Br pulled along the terrace; with Br pulled off the terrace. 3 of the lowest paths were then tried in DFT. A path, or another reaction altogether, may exist. Beside those counts, a second search from 20 new starts, with another learned potential, offered DFT one further path.", "zero_point_terms": "They are harmonic, from the vibrations of 9 atoms at and around the reacting bonds, with all the others held.", "warnings": "The optimiser's points go through the program's interface for dynamics, which can warn of a trajectory's energy whenever the search jumps to an unrelated structure. A real change of electronic state at a given structure shows against its single point, and is then listed as a doubt."}, "known_errors": ["This sort of step hasn't been checked against measurements. In a related check of 14 measured bonds of H, O, Cl and I atoms to metals, r²SCAN+rVV10 overbound by a mean 12% (28% in the four with a halogen), where RPBE erred by 5%.", "In 25 such steps whose site and path were searched again, from other seeds and harder, the barrier moved by a mean 0.09 eV (16%). It fell by 0.1 to 0.2 eV in four, and rose by 0.1 to 0.5 eV in six. ", "Energies are electronic ones, extrapolated to no smearing, with no zero-point, thermal or entropy terms and no spin–orbit coupling. They hold for this slab and coverage, and the slab's size wasn't varied for this case.", "The adatom stands for one that a step edge, an ion or earlier etching has supplied, and the cost of making it isn't included. Real metals often etch through a thicker reacted layer, or as dimers and trimers, which weren't calculated."], "doubts": ["Some of these results are doubtful; see the notes after them."], "reacting_bonds": {"mechanism_searched": "The adatom binds one more Br, which may also stay bound to the terrace. The path ends at the adsorbed TaBr₅, if that has a minimum, and the desorption is then given only as an energy.", "bonds_to_form": ["Ta65–Br70"], "bonds_free_to_break_or_stay": ["Ta55–Br70", "Ta56–Br70"]}, "outcome": "No path for this step was found, so the barrier is unknown. The search ended thus: “The search hadn't ended after 540 DFT calculations.” The product is the lowest that a separate search with the potential found, relaxed by DFT.", "values": [{"quantity": "barrier", "definition": "No path was found.", "eV": null}, {"quantity": "reaction energy", "definition": "The energy of the products apart less that of the surface before the step. It's negative where the step releases energy. The surface after is the lowest of 3 relaxed forms.", "eV": {"r²SCAN+rVV10": 6.7, "rev-vdW-DF2": 5.75, "RPBE": 3.01}, "agreement": "The slab's 2 methods with dispersion agree on the sign, and span 0.95 eV, or 14% of r²SCAN+rVV10's value. RPBE, without dispersion, has the same sign as r²SCAN+rVV10.", "zero_point_term_to_add_eV": {"r²SCAN+rVV10": -0.02}}, {"quantity": "reaction energy to the lowest adsorbed product found", "definition": "The energy of the lowest adsorbed product of a separate search, to which no path was calculated, less that of the surface before the step. In it the adatom is on 3 terrace atoms, and has Br at 2.55 Å (clear of the terrace), Br at 2.67 Å (on 3 terrace atoms), Br at 2.74 Å (on 3 terrace atoms), Br at 3.04 Å (on 3 terrace atoms) and Br at 3.14 Å (on 3 terrace atoms).", "eV": {"r²SCAN+rVV10": 0.54, "rev-vdW-DF2": 0.46}}, {"quantity": "desorption energy from the lowest adsorbed product found", "definition": "The energy of the products apart less that of this adsorbed product. No barrier to it was searched for.", "eV": {"r²SCAN+rVV10": 6.16, "rev-vdW-DF2": 5.29, "RPBE": 2.85}, "agreement": "The slab's 2 methods with dispersion agree on the sign, and span 0.87 eV, or 14% of r²SCAN+rVV10's value. RPBE, without dispersion, has the same sign as r²SCAN+rVV10."}], "notes": ["In the surface after the step the other adsorbed Br atoms are in the lowest arrangement that was relaxed for this record, so the energies to the gas include their rearranging."], "states": {"about": "All of these are r²SCAN+rVV10's, unless a key names another method. An atom's number is its place in the cell, and a bonded neighbour is any atom within about 1.3 times the sum of the covalent radii, which at a saddle can be a mere contact. Energies count from the surface before the step, with any arriving gas far away. Where a molecule has no bound empty level, its LUMO is a state of its box. A d band's centre is taken from 10 eV below the Fermi level to 5 eV above. The dipole is the whole cell's, and is positive where its positive end is on top.", "in_order": [{"state": "the surface before the step", "is": "a minimum", "energy_eV": 0.0, "lengths_Å": {"Ta65–Br70": 4.79, "Ta55–Br70": 2.68, "Ta56–Br70": 4.68}, "bonded_neighbours_Å": {"Ta55": "Br70 2.68, 10 Ta at 2.74 to 3.32", "Ta56": "Br71 2.64, 10 Ta at 2.74 to 3.51", "Ta65": "Ta49 2.63, Ta50 2.68, Ta61 2.76, Ta62 3.54, Br67 2.70, Br68 2.78, Br66 2.81, Br69 2.92", "Br70": "Ta55 2.68, Ta54 2.69, Ta59 2.77"}, "bader_charges_e": {"Ta55": 0.14, "Ta56": 0.02, "Ta65": 0.51, "Br70": -0.63}, "work_function_eV": 3.65, "d_band_centres_from_the_fermi_level_eV": {"Ta55": 0.51, "Ta56": 0.44, "Ta65": 0.37}, "dipole_e_Å": 0.92}, {"state": "the surface after the step", "is": "a minimum", "bonded_neighbours_Å": {"Ta55": "10 Ta at 2.77 to 3.31, Br72 3.06", "Ta56": "Br72 2.65, 10 Ta at 2.77 to 3.57"}, "bader_charges_e": {"Ta55": 0.0, "Ta56": 0.08}, "work_function_eV": 4.41, "dipole_e_Å": 0.43}, {"state": "the leaving gas", "is": "a molecule of TaBr₅", "lengths_Å": {"Ta65–Br70": 2.48}, "bonded_neighbours_Å": {"Ta65": "Br67 2.42, Br66 2.42, Br68 2.42, Br69 2.48, Br70 2.48", "Br70": "Ta65 2.48"}, "bader_charges_e": {"Ta65": 2.28, "Br70": -0.48}, "homo_lumo_gap_eV": {"r²SCAN+rVV10": 2.98}}]}, "structures": {"about": "Positions in Å of the reacting groups and the atoms that hold them, with the vacuum along +z. The minima and saddles are r²SCAN+rVV10's. The slab is periodic in its plane, so two bonded atoms may be printed a cell apart.", "the surface before the step": "Ta49 3.91 5.33 12.91; Ta50 2.91 8.04 12.79; Ta51 1.94 10.80 12.94; Ta52 4.77 2.57 12.91; Ta53 6.78 5.40 12.98; Ta54 5.69 8.05 13.08; Ta55 4.74 10.81 12.87; Ta56 7.52 2.60 12.89; Ta57 -1.85 5.45 12.98; Ta59 7.58 10.80 13.11; Ta61 1.02 5.34 12.83; Ta62 -0.03 8.07 13.09; Ta64 1.88 2.67 13.06; Ta65 2.53 6.41 14.88; Br66 5.32 6.35 15.19; Br67 -0.14 6.17 15.21; Br68 1.77 9.08 15.10; Br69 3.41 3.63 15.09; Br70 5.88 9.83 15.08", "the surface after the step": "Ta49 7.53 -5.49 12.93; Ta50 6.65 -2.69 12.89; Ta51 5.62 -0.11 12.93; Ta52 4.73 2.69 12.90; Ta53 6.66 5.38 12.89; Ta54 9.59 -2.58 12.93; Ta55 8.58 0.00 12.90; Ta56 7.68 2.80 12.93; Ta57 9.43 5.27 12.93; Ta59 11.38 -0.04 12.91; Ta61 12.36 5.36 12.90; Ta62 3.88 -2.58 12.93; Ta64 13.34 2.73 12.91"}, "notes_on_the_results": {"doubts": ["Another form of this site rearranged as DFT relaxed it, and ended 0.77 eV below the one from which the first paths were sought.", "The program warned of the electronic state or energy of the lowest adsorbed product (density in vacuum)."]}, "run_times": ["search for an adatom's site with the learned potential PET-MAD and D3(BJ), 2 runs (73 atoms): 335 to 392 s each on 16 vCPUs (Intel Xeon).", "r²SCAN+rVV10 relaxation, with the learned potential PET-MAD choosing the steps, 11 runs (67 to 73 atoms): 388 to 1,257 s each on 16 vCPUs (AMD EPYC, AMD EPYC 9755, Intel Xeon, Intel Xeon 6975P-C, Intel Xeon Platinum 8488C).", "r²SCAN+rVV10 single point, with a search for lower electronic states, 11 runs (67 to 73 atoms): 1,258 to 4,138 s each on 16 vCPUs (AMD EPYC, AMD EPYC 9755, Intel Xeon, Intel Xeon 6975P-C).", "r²SCAN+rVV10 relaxations of a molecule in the DFT code, from several shapes and spins (6 atoms): 115 s on 8 vCPUs (AMD EPYC 9755).", "starts for a second search with the learned potential PET-MAD and D3(BJ), 3 runs (73 atoms): 171 to 382 s each on 8 vCPUs (AMD EPYC, Intel Xeon).", "searches for saddles and their ends with a learned potential, and not DFT, 3 runs (73 atoms): 73 to 108 s each on one shared H100.", "single points on a second search's paths with the learned potential PET-MAD and D3(BJ), 3 runs (73 atoms): 48 to 71 s each on 4 vCPUs (AMD EPYC, Intel Xeon).", "search for the step's paths with the learned potential PET-MAD and D3(BJ), 3 runs (73 atoms): 940 to 3,584 s each on 16 vCPUs (AMD EPYC, Intel Xeon).", "r²SCAN+rVV10 search for saddles and their ends in the DFT code, with the learned potential PET-MAD choosing the steps, 2 runs (73 atoms): 39,111 to 54,034 s each on 16 vCPUs (AMD EPYC, Intel Xeon 6975P-C).", "search for the lowest product with the learned potential PET-MAD and D3(BJ) (73 atoms): 173 s on 16 vCPUs (AMD EPYC).", "relaxations with the learned potential PET-MAD and D3(BJ) (67 atoms): 188 s on 8 vCPUs (Intel Xeon).", "r²SCAN+rVV10 relaxation of a molecule in the DFT code, with the learned potential PET-MAD choosing the steps, 2 runs (6 atoms): 29 to 92 s each on 8 vCPUs (AMD EPYC 9755, Intel Xeon).", "r²SCAN+rVV10 single point of a molecule in the DFT code, with a search for lower electronic states, 2 runs (6 atoms): 46 s each on 8 vCPUs (AMD EPYC 9755).", "rev-vdW-DF2 single point of a molecule in the DFT code, with a search for lower electronic states (6 atoms): 36 s on 8 vCPUs (AMD EPYC 9755).", "RPBE single point of a molecule in the DFT code, with a search for lower electronic states (6 atoms): 13 s on 8 vCPUs (AMD EPYC 9755).", "rev-vdW-DF2 single point, with a search for lower electronic states, 3 runs (67 to 73 atoms): 780 to 1,338 s each on 16 vCPUs (AMD EPYC 9755, Intel Xeon 6975P-C).", "RPBE single point, with a search for lower electronic states, 3 runs (67 to 73 atoms): 791 to 1,526 s each on 16 vCPUs (AMD EPYC 9755, Intel Xeon 6975P-C).", "r²SCAN+rVV10 force constants by finite differences in the DFT code, 2 runs (67 to 73 atoms): 1,649 to 5,912 s each on 16 vCPUs (AMD EPYC 9755, Intel Xeon 6975P-C).", "r²SCAN+rVV10 force constants by finite differences in the DFT code (6 atoms): 165 s on 8 vCPUs (AMD EPYC 9755)."]}